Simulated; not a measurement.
{"formula": "Ba4SrAu3", "space_group": "Cc", "property": "orbital make-up of the electronic states", "method": {"name": "r²SCAN, with Löwdin's projections of the states", "program": "our DFT code", "known_error": "In our tests on 61 crystals, our DFT code and VASP agreed within 0.05 eV on a centre and 1 point on a share nine times in ten, but another choice of orbitals often changes a share by 10 to 60% of itself, and typically moves a centre by 0.1 eV, or by 0.3 for an early metal's d and 0.7 for a metal's p."}, "notes": ["Our DFT code projects the states on free atoms' orbitals, made orthogonal by Löwdin's method, and our own script averages over energy, so counts and shares are approximate.", "A shell's centre is the mean energy of the middle 80% of its filled states, over all its element's atoms, and its marks are the means around their 10% and 90% points. Its count includes its share of the bonds, so a formally empty shell has one too.", "Energies are from the Fermi level, and states are counted down to −12 eV, or −17 for Ba 5p. A shell may have gaps between its marks, so its centre is a mean and needn't be a level. Weight in a distant band can pull a mark far out, and the centre too.", "Densities of states are of both spins, and are converged to about 5%, except beside narrow peaks and in dips. Those at the Fermi level are averaged over about 0.1 eV, so beside a steep edge they take in its tail.", "The rest of the states lies in shells that aren't named, such as most elements' outer s, or in no orbital, as between the atoms. Most metals' empty p shells aren't projected on, so their neighbours' counts and shares take in part of that weight.", "The empty d shells of Ba and Sr are projected on for the shares, and not for the counts.", "The d shells of Ba and Sr are wide enough to take in part of the neighbours' states, so their weight at the Fermi level can be too high.", "These states are calculated without spin–orbit coupling, which would split Au 5d and Ba 5p."], "values": {"filled_shells": {"Ba 5p": {"electrons_per_atom": 6.0, "centre_eV": -14.49, "lower_mark_eV": -14.7, "upper_mark_eV": -14.4}, "Au 5d": {"electrons_per_atom": 9.9, "centre_eV": -4.8, "lower_mark_eV": -4.9, "upper_mark_eV": -4.7}}, "states_at_the_fermi_level_per_eV_per_atom": 0.65, "mean_states_per_eV_per_atom_in_ranges_from_the_fermi_level": {"−1.5 to 0 eV": 0.58, "−0.3 to 0 eV": 0.68, "0 to 0.3 eV": 0.68, "0 to 1.5 eV": 1.31}, "shares_at_the_fermi_level_percent": {"Ba 5d": 53, "Sr 4d": 10, "Au 5d": 1, "the rest": 36}, "states_at_the_fermi_level_per_eV_per_atom_of_its_element": {"Ba 5d": 0.69, "Sr 4d": 0.54, "Au 5d": 0.02}}, "structure": {"cell": {"a": 15.801, "b": 8.164, "c": 12.015, "beta": 112.52}, "sites": [["Ba", "4a", 0, 0.1612, 0], ["Ba", "4a", 0.0933, 0.3248, 0.7013], ["Ba", "4a", 0.1884, 0.164, 0.4066], ["Ba", "4a", 0.2905, 0.3322, 0.102], ["Sr", "4a", 0.3987, 0.1687, 0.8016], ["Au", "4a", 0.0896, 0.4994, 0.449], ["Au", "4a", 0.2057, 0.002, 0.6642], ["Au", "4a", 0.486, 0.4916, 0.7462]], "relaxed_in": "r²SCAN", "starting_structure": "a calculated one from the Alexandria database"}, "ground_state": {"method": "r²SCAN", "program": "our DFT code", "energy_above_hull_meV_per_atom": 16, "magnetic_order": "none"}, "notes_on_the_results": {"notes": ["Within 1.5 eV of the Fermi level the density of states, per eV and atom and averaged over about 0.1 eV, is highest (1.97) at +0.90 eV. Unaveraged, it is under 0.002, as in a gap or a very light band, from about −3.52 to −1.42 eV."]}, "run_times": {"this_property": ["Our DFT code, r²SCAN single point with density of states, 2 runs (16 atoms, 100 k-points, 486-point k-mesh for the density of states): 2.8 to 3.4 min each on 16 vCPUs (AMD EPYC).", "Of these, the runs added for the analysis of the shells (methods run: r²SCAN) used 54 vCPU-minutes.", "Of these, the runs added for the analysis of the Fermi level (methods run: r²SCAN) used 45 vCPU-minutes.", "A calculation may also rest on runs that weren't added for it."]}}